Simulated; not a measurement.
{"formula": "La2MgPt4Si3", "space_group": "P-4m2", "property": "electron–phonon coupling and superconductivity", "method": {"name": "An attempt at harmonic phonons and their coupling to the electrons by linear response in r²SCAN, without spin–orbit coupling", "program": "dft", "known_error": "In our tests, several metals that have been made had an imaginary phonon in PBEsol, and of the 48 that didn't, three had one in r²SCAN."}, "structure": {"cell": {"a": 4.303, "c": 10.158}, "sites": [["La", "2g", 0, 0.5, 0.2522], ["Mg", "1a", 0, 0, 0], ["Pt", "1c", 0.5, 0.5, 0.5], ["Pt", "1d", 0, 0, 0.5], ["Pt", "2g", 0, 0.5, 0.8625], ["Si", "1b", 0.5, 0.5, 0], ["Si", "2g", 0, 0.5, 0.6242]], "relaxed_in": "r²SCAN", "starting_structure": "a calculated one from the Alexandria database"}, "values": {"electron_phonon_coupling_lambda": null, "superconducting_temperature_K": null}, "ground_state": {"method": "r²SCAN", "program": "dft", "energy_above_hull_meV_per_atom": 14, "magnetic_order": "none"}, "notes_on_the_results": {"notes": ["No value is given. In r²SCAN it has an imaginary harmonic phonon, of 5.3i meV at q = (0.25, 0.25, 0.5) in the reciprocal axes of the cell that is given. The crystal may distort, or be held by its atoms' own motion, or the functional may be wrong. In that phonon, Pt has 77% of the atoms' mean square displacement and Si 22%. That displacement is 100% in the plane of a and b. Of the mean square motion between Pt and its nearest neighbours (Si and Mg), 15% is along the bonds and the rest across them. Spin–orbit coupling is left out, which may matter with Pt."]}, "run_times": {"this_property": ["r²SCAN single point, 2 runs (10 atoms): 14 s (64 k-points) and 38 s (486 k-points) on 4 vCPUs (Intel Xeon).", "r²SCAN relaxation (10 atoms, 196 k-points, 3 steps): 30 s on 4 vCPUs (Intel Xeon).", "r²SCAN DFPT electron–phonon coupling with its ground state, Boltzmann resistivity and Eliashberg equations, stopped early after an imaginary phonon (10 atoms, 216 k-points, 8-point q-mesh): 4.8 min on 60 vCPUs (Intel Xeon).", "Together these used 4.9 vCPU-hours."]}}